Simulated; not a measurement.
{"formula": "InSiO3", "space_group": "P-31m", "property": "point defect", "of": {"defect": "F on O's site"}, "method": {"name": "HSE06 supercell at one k-point, with the atoms held where r²SCAN left them after a search in PBEsol, and corrected for its size", "program": "VASP 6.6.1, with our DFT code for the band gap and the permittivities, and pydefect 0.10.1 for the correction", "known_error": "Twenty donors' levels were 0.13 eV from measured ones on average, but the eight deeper than 0.1 eV were 0.3 off and the worst 1.2."}, "notes": ["Only the nearest neighbours are listed, so longer bonds may be left out.", "The remaining notes are on the crystal's structure and ground state.", "The gap in r²SCAN is typically 20 to 30% too narrow, by our tests."], "caution": "Some of these results are doubtful; see the notes after them.", "values": {"host_band_gap_eV": 4.35, "stable_charges": null, "transition_levels": [{"charges": "+1/-1", "above_valence_band_eV": null, "below_conduction_band_eV": null}]}, "structure": {"cell": {"a": 4.75, "c": 6.827}, "sites": [["In", "2e", 0, 0, 0.3007], ["Si", "2c", "1/3", "2/3", 0], ["O", "6k", 0.379, 0, 0.1437]], "relaxed_in": "r²SCAN", "starting_structure": "a calculated one from the Alexandria database"}, "ground_state": {"method": "r²SCAN", "program": "our DFT code", "energy_above_hull_meV_per_atom": 74, "magnetic_order": "none"}, "notes_on_the_results": {"notes": ["Charges from +1 to −1 were calculated, in a supercell of 80 atoms whose images lie 10.7 Å apart. There, at one mean-value k-point, away from Γ, VASP relaxed 13 defect structures with PBEsol, and then, with r²SCAN, the best at each charge that the defect held. A relaxation stops, often at its first step in the second functional, once it is predicted to gain under 4 meV more in the first or 8 meV in the second, and that gain is counted. One that runs out of steps may have up to 50 meV left. The size correction (after Kumagai and Oba) uses a static permittivity of 7.6 to 9.2 by axis. Of two sites it is on the one that is lowest at a charge of +1, by 0.00 eV in PBEsol. Its other charges were started only there, and on another site its levels may differ.", "VASP then ran HSE06 on four of the defect's structures and on the perfect cell, with the atoms held. Those are the states that were stable in r²SCAN or might become so, and the hybrid hasn't tested any other charge. The valence-band top is the perfect cell's highest level, moved by r²SCAN's step from its k-point to the true top, and the gap of 4.4 eV is HSE06's by our DFT code.", "As the Fermi level rises through the gap, the defect's charge seems to go from +1 to −1. (+1/−1) isn't settled: at a charge of 0, the study in r²SCAN, with self-interaction taken out, traps its electron, and the hybrid binds it less than that study does, and by under 0.6 eV if at all, on a structure from that study. Whatever that state's energy, the charges +1 and −1 cross 3.74 eV above the valence-band top and 0.61 eV below the conduction-band bottom, so the donor level is at least that deep. The charge of −1 may not be stable at all, since the state at a charge of 0 may lie lower.", "Counting from the valence-band top, the study from r²SCAN's energies, in the same gap, has (+1/0) at 3.25 eV; (0/−1) unsettled at 3.99 eV. That study's energy at a charge of 0 isn't plain r²SCAN's, whose self-interaction tends to spread a carrier. The trapped electron's energy is taken from its orbital, as calculated in the same structure without that carrier.", "At a charge of +1, it has 2 Si at 2.01 Å, 1 In at 2.26 Å and 1 O at 2.32 Å, where O had 2 Si at 1.78 Å, 1 In at 2.10 Å and 1 O at 2.27 Å. At a charge of −1, it has 2 Si at 1.86 Å and 1 O at 2.25 Å, where O had 2 Si at 1.78 Å, 1 In at 2.10 Å and 1 O at 2.27 Å (of which 1 In is now 3.60 Å away), and one In atom has moved 1.6 Å away from the defect's site.", "With self-interaction taken out, the study in r²SCAN traps an electron 1.10 eV from the conduction-band bottom, at a charge of 0. Methods can differ by half an eV or more on such a carrier, even on one structure.", "These further numbers aren't settled. A state at a charge of 0 isn't counted, since a carrier is bound less than in r²SCAN with its self-interaction taken out. If it is counted, then by HSE06's own states, at +1, 0 and −1, the metastable (+1/0) lies 0.58 eV below the conduction-band bottom.", "HSE06 often makes so wide a gap too narrow, by a few tenths of an eV or, in the widest, by over 2 eV, so levels may lie further from one edge or both than is given, and one just inside the true gap may be missed.", "The remaining notes are on the crystal's structure and ground state.", "The crystal's relaxation began in space group P-1 with 10 atoms in the primitive cell, and ended within 0.03 Å of the higher symmetry of space group P-31m."]}, "run_times": {"this_property": ["Our DFT code, r²SCAN single point, 2 runs (10 atoms): 4 s (75 k-points) and 8 s (288 k-points) on 4 vCPUs.", "Our DFT code, HSE06 single point with band energies (10 atoms, 45 k-points, bands at 5 k-points): 41 s on 16 vCPUs (AMD EPYC).", "Our DFT code, r²SCAN single point with band energies (10 atoms, 144 k-points, bands at 4 k-points): 11 s on 4 vCPUs (Intel Xeon 6975P-C).", "Our DFT code, r²SCAN DFPT Γ-point phonons, permittivity and Born charges with their ground state (10 atoms, 75 k-points, further k-points of its own for the field's response): 18 s on 16 vCPUs (AMD EPYC).", "pydefect, finite-size charge corrections, 20 runs: 2 to 5 s each on 4 vCPUs (AMD EPYC), summing to 52 s.", "Its runs, timed or not, include those on the perfect crystal, and the semilocal search for the defect's structures."]}}